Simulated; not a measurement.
{"formula": "YAl7N8", "space_group": "Cm", "property": "Bader charges", "method": {"name": "r²SCAN, with Bader's analysis of the density", "program": "our DFT code", "known_error": "In our tests on over 100 crystals, our DFT code's and VASP's mean charges of an element differed by 0.01 e in the median, and by about 0.3 e at most, in perchlorates, where our DFT code's match a calculation with all the electrons."}, "notes": ["Sites are numbered by element in the order of the structure's list, and are given only where an element's atoms differ by 0.05 e or more.", "A Bader charge is not an oxidation state: in a salt it's usually smaller, and in an alloy it also counts how the atoms share the space.", "Our own script averages the atoms' charges, and gives any maximum of the density on a bond between two like atoms of a non-metal or metalloid to those atoms.", "The remaining notes are on the crystal's structure and ground state.", "The gap in r²SCAN is typically 20 to 30% too narrow, by our tests."], "values": {"mean_charges_e": {"Y": 1.94, "Al": 2.47, "N": -2.41}, "charges_of_unlike_sites_e": {"N1": -2.35, "N2": -2.48, "N3": -2.46, "N4": -2.34, "N5": -2.34, "N6": -2.48}, "mean_basin_volumes_Å3": {"Y": 12.8, "Al": 4.0, "N": 17.5}}, "structure": {"cell": {"a": 10.182, "b": 6.377, "c": 7.505, "beta": 132.21}, "sites": [["Y", "2a", 0, 0, 0], ["Al", "2a", 0.0957, 0, 0.6747], ["Al", "2a", 0.5066, 0, 0.017], ["Al", "2a", 0.5782, 0, 0.6701], ["Al", "4b", 0.2526, 0.2555, 0.5069], ["Al", "4b", 0.3453, 0.2474, 0.1841], ["N", "2a", 0.219, 0, 0.0078], ["N", "2a", 0.285, 0, 0.6752], ["N", "2a", 0.7011, 0, 0.0124], ["N", "2a", 0.7467, 0, 0.6391], ["N", "4b", 0.0348, 0.2706, 0.1953], ["N", "4b", 0.4445, 0.2547, 0.5126]], "relaxed_in": "r²SCAN", "starting_structure": "an ordered model of a disordered alloy, made by putting other elements into a structure from the Materials Project or the Crystallography Open Database and relaxing it with the learned potential PET-OMat"}, "ground_state": {"method": "r²SCAN", "program": "our DFT code", "energy_above_hull_meV_per_atom": 152, "magnetic_order": "none"}, "run_times": {"this_property": ["Our DFT code, r²SCAN single point with Bader charges (16 atoms, 6×6×6 k-mesh): 9 s on 16 vCPUs (AMD EPYC)."]}}